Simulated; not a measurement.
{"material": "amorphous Zr₀.₇La₀.₃O₁.₅₉N₀.₁₈ on 4H-SiC", "family": "amorphous insulators on GaN and silicon carbide", "design": {"channel": "4H-SiC", "host": "Zr", "guest": "La", "share": 0.3, "nitrogen": 0.1}, "what": "one periodic stack of amorphous Zr₀.₇La₀.₃O₁.₅₉N₀.₁₈ and 4H-SiC(0001), with two interfaces", "formula": "La10Zr23C120H24N6O64Si120", "method": "Quenched from the melt with the learned potential PET-MAD, and partly relaxed in r²SCAN with the channel's inner planes held. The barriers use this stack's line-up, HSE06 edges for the channel, and dielectric-dependent PBE0 edges for the vibrating glass. The channel is two mirrored halves, whose backs are capped with hydrogen and face each other across a gap.", "check_against_measurements": {"summary": "Barriers for holes were compared with 18 photoemission values from three groups, mostly of simple oxides on GaN. A change of insulator within one group's values was 0.63 eV off, against 1.03 eV for predicting no change, but among the metal oxides alone it was hardly better than predicting no change. Barriers for electrons failed the same check (1.6 eV off, no better than no change), and oxynitrides, the interface's own dipole and the other properties are unchecked.", "properties": {"barrier for holes": {"bar": "missed, with an error in a change of 0.63 eV, where 0.5 was allowed and predicting no change gives 1.03", "least_change_taken_as_resolved": "0.65 eV"}}, "failed": {"barrier for electrons": "an error in a change of 1.63 eV, against a bar of 0.50 and 1.60 for predicting no change"}}, "known_limit": "Against 12 measured cases on GaN and SiC, ten of this method's conduction edges were within about 0.8 eV, as often high as low. MgO's was about 3 eV too low, and that of an oxide of Al and Ti 1.5 eV too high. So a change in the barrier for electrons between insulators was no better than predicting none.", "caveats": ["By our own rule, a cell is partly crystallised if its cations' strongest Bragg peak is over half a perfect crystal's. Glassy ones have 0.15 to 0.4 of it, and some lie between.", "The hybrid's gaps of these glasses can miss those of real films by about 2 eV either way. Silica's is 9.9 eV against a measured 8.9 (Afanas'ev and Stesmans, 2000), and MgO's barriers on GaN are 2.3 eV for holes and 0.1 for electrons, against a measured 1.2 and 2.8 (Supardan and colleagues, 2019)."], "quench_ps": 13.8, "partly_crystallised": false, "strongest_bragg_peak_of_the_cations": 0.41, "barriers_ev": {"electrons": 0.227, "holes": 1.348}, "r2scan_gap_at_one_k_point_ev": 2.777, "largest_force_left_ev_angstrom": 0.081, "structure_from_learned_potential": {"lattice_angstrom": [[9.228, 5.328, 0.0], [-9.228, 5.328, 0.0], [0.0, 0.0, 44.833]], "sites_fractional": [["Si", 0.9995, 0.5075, 0.6113], ["Si", 0.1724, 0.8417, 0.6123], ["Si", 0.005, 0.0051, 0.6114], ["Si", 0.1745, 0.3412, 0.6119], ["Si", 0.3361, 0.6711, 0.6119], ["Si", 0.338, 0.1749, 0.6119], ["Si", 0.5074, 0.5061, 0.6104], ["Si", 0.67, 0.8375, 0.6103], ["Si", 0.5034, 0.0073, 0.611], ["Si", 0.6697, 0.3368, 0.6098], ["Si", 0.8382, 0.6748, 0.61], ["Si", 0.8335, 0.168, 0.6109], ["C", 0.1703, 0.6728, 0.5984], ["C", 0.3372, 0.0075, 0.5977], ["C", 0.1702, 0.1724, 0.5979], ["C", 0.3389, 0.5062, 0.5976], ["C", 0.5027, 0.8382, 0.5977], ["C", 0.5026, 0.3375, 0.5969], ["C", 0.6707, 0.6726, 0.5967], ["C", 0.8371, 0.0025, 0.5973], ["C", 0.669, 0.1701, 0.5966], ["C", 0.8345, 0.506, 0.5964], ["C", 0.0055, 0.8394, 0.5972], ["C", 0.0041, 0.3387, 0.5985], ["Si", 0.1673, 0.6678, 0.5556], ["Si", 0.3339, 0.0014, 0.5554], ["Si", 0.1671, 0.1675, 0.5553], ["Si", 0.3339, 0.501, 0.5552], ["Si", 0.5002, 0.834, 0.5552], ["Si", 0.5, 0.3335, 0.5549], ["Si", 0.6672, 0.6675, 0.5546], ["Si", 0.834, 0.0002, 0.555], ["Si", 0.6668, 0.167, 0.5548], ["Si", 0.8335, 0.501, 0.5547], ["Si", 0.0012, 0.8343, 0.5551], ["Si", 0.0009, 0.3343, 0.5557], ["C", 0.1667, 0.5, 0.5412], ["C", 0.3333, 0.8333, 0.5412], ["C", 0.1667, 1.0, 0.5412], ["C", 0.3333, 0.3333, 0.5412], ["C", 0.5, 0.6667, 0.5412], ["C", 0.5, 0.1667, 0.5412], ["C", 0.6667, 0.5, 0.5412], ["C", 0.8333, 0.8333, 0.5412], ["C", 0.6667, 1.0, 0.5412], ["C", 0.8333, 0.3333, 0.5412], ["C", 0.0, 0.6667, 0.5412], ["C", 0.0, 0.1667, 0.5412], ["Si", 0.1667, 0.5, 0.4989], ["Si", 0.3333, 0.8333, 0.4989], ["Si", 0.1667, 1.0, 0.4989], ["Si", 0.3333, 0.3333, 0.4989], ["Si", 0.5, 0.6667, 0.4989], ["Si", 0.5, 0.1667, 0.4989], ["Si", 0.6667, 0.5, 0.4989], ["Si", 0.8333, 0.8333, 0.4989], ["Si", 0.6667, 1.0, 0.4989], ["Si", 0.8333, 0.3333, 0.4989], ["Si", 0.0, 0.6667, 0.4989], ["Si", 0.0, 0.1667, 0.4989], ["C", 0.1667, 0.6667, 0.4849], ["C", 0.3333, 0.0, 0.4849], ["C", 0.1667, 0.1667, 0.4849], ["C", 0.3333, 0.5, 0.4849], ["C", 0.5, 0.8333, 0.4849], ["C", 0.5, 0.3333, 0.4849], ["C", 0.6667, 0.6667, 0.4849], ["C", 0.8333, 0.0, 0.4849], ["C", 0.6667, 0.1667, 0.4849], ["C", 0.8333, 0.5, 0.4849], ["C", 0.0, 0.8333, 0.4849], ["C", 0.0, 0.3333, 0.4849], ["Si", 0.1667, 0.6667, 0.4428], ["Si", 0.3333, 0.0, 0.4428], ["Si", 0.1667, 0.1667, 0.4428], ["Si", 0.3333, 0.5, 0.4428], ["Si", 0.5, 0.8333, 0.4428], ["Si", 0.5, 0.3333, 0.4428], ["Si", 0.6667, 0.6667, 0.4428], ["Si", 0.8333, 0.0, 0.4428], ["Si", 0.6667, 0.1667, 0.4428], ["Si", 0.8333, 0.5, 0.4428], ["Si", 0.0, 0.8333, 0.4428], ["Si", 0.0, 0.3333, 0.4428], ["C", 1.0, 0.5, 0.4288], ["C", 0.1667, 0.8333, 0.4288], ["C", 0.0, 0.0, 0.4288], ["C", 0.1667, 0.3333, 0.4288], ["C", 0.3333, 0.6667, 0.4288], ["C", 0.3333, 0.1667, 0.4288], ["C", 0.5, 0.5, 0.4288], ["C", 0.6667, 0.8333, 0.4288], ["C", 0.5, 1.0, 0.4288], ["C", 0.6667, 0.3333, 0.4288], ["C", 0.8333, 0.6667, 0.4288], ["C", 0.8333, 0.1667, 0.4288], ["Si", 1.0, 0.5, 0.3866], ["Si", 0.1667, 0.8333, 0.3866], ["Si", 0.0, 0.0, 0.3866], ["Si", 0.1667, 0.3333, 0.3866], ["Si", 0.3333, 0.6667, 0.3866], ["Si", 0.3333, 0.1667, 0.3866], ["Si", 0.5, 0.5, 0.3866], ["Si", 0.6667, 0.8333, 0.3866], ["Si", 0.5, 1.0, 0.3866], ["Si", 0.6667, 0.3333, 0.3866], ["Si", 0.8333, 0.6667, 0.3866], ["Si", 0.8333, 0.1667, 0.3866], ["C", 0.1667, 0.6667, 0.3725], ["C", 0.3333, 0.0, 0.3725], ["C", 0.1667, 0.1667, 0.3725], ["C", 0.3333, 0.5, 0.3725], ["C", 0.5, 0.8333, 0.3725], ["C", 0.5, 0.3333, 0.3725], ["C", 0.6667, 0.6667, 0.3725], ["C", 0.8333, 0.0, 0.3725], ["C", 0.6667, 0.1667, 0.3725], ["C", 0.8333, 0.5, 0.3725], ["C", 0.0, 0.8333, 0.3725], ["C", 0.0, 0.3333, 0.3725], ["H", 0.1667, 0.6667, 0.3487], ["H", 0.3333, 0.0, 0.3487], ["H", 0.1667, 0.1667, 0.3487], ["H", 0.3333, 0.5, 0.3487], ["H", 0.5, 0.8333, 0.3487], ["H", 0.5, 0.3333, 0.3487], ["H", 0.6667, 0.6667, 0.3487], ["H", 0.8333, 0.0, 0.3487], ["H", 0.6667, 0.1667, 0.3487], ["H", 0.8333, 0.5, 0.3487], ["H", 0.0, 0.8333, 0.3487], ["H", 0.0, 0.3333, 0.3487], ["Si", 0.9989, 0.5013, 0.001], ["Si", 0.1644, 0.834, 0.0005], ["Si", 0.9972, 0.0027, 0.9991], ["Si", 0.1682, 0.3359, 0.9991], ["Si", 0.3319, 0.6675, 1.0], ["Si", 0.3328, 0.17, 1.0], ["Si", 0.4997, 0.5023, 0.9996], ["Si", 0.6635, 0.8352, 0.0005], ["Si", 0.4963, 0.0002, 0.9989], ["Si", 0.6652, 0.3348, 0.9997], ["Si", 0.831, 0.6698, 0.0004], ["Si", 0.8303, 0.1688, 0.9997], ["C", 0.1659, 0.6688, 0.0143], ["C", 0.3312, 0.0016, 0.0134], ["C", 0.1653, 0.1683, 0.0135], ["C", 0.3326, 0.5013, 0.0136], ["C", 0.4975, 0.8353, 0.0138], ["C", 0.4988, 0.3351, 0.0138], ["C", 0.665, 0.6684, 0.014], ["C", 0.8316, 0.0025, 0.0137], ["C", 0.6635, 0.1664, 0.0134], ["C", 0.8317, 0.5024, 0.0139], ["C", 0.9988, 0.836, 0.0137], ["C", 0.9998, 0.3339, 0.0134], ["Si", 0.1667, 0.6672, 0.0563], ["Si", 0.3331, 0.0003, 0.056], ["Si", 0.1664, 0.167, 0.0559], ["Si", 0.3331, 0.5, 0.0559], ["Si", 0.4996, 0.8339, 0.0561], ["Si", 0.4997, 0.3336, 0.056], ["Si", 0.6663, 0.6667, 0.0562], ["Si", 0.8332, 0.0007, 0.056], ["Si", 0.666, 0.1662, 0.0559], ["Si", 0.8328, 0.5005, 0.0561], ["Si", 0.9999, 0.8339, 0.0561], ["Si", 0.0001, 0.3331, 0.0559], ["C", 0.1667, 0.5, 0.0701], ["C", 0.3333, 0.8333, 0.0701], ["C", 0.1667, 1.0, 0.0701], ["C", 0.3333, 0.3333, 0.0701], ["C", 0.5, 0.6667, 0.0701], ["C", 0.5, 0.1667, 0.0701], ["C", 0.6667, 0.5, 0.0701], ["C", 0.8333, 0.8333, 0.0701], ["C", 0.6667, 1.0, 0.0701], ["C", 0.8333, 0.3333, 0.0701], ["C", 0.0, 0.6667, 0.0701], ["C", 0.0, 0.1667, 0.0701], ["Si", 0.1667, 0.5, 0.1123], ["Si", 0.3333, 0.8333, 0.1123], ["Si", 0.1667, 1.0, 0.1123], ["Si", 0.3333, 0.3333, 0.1123], ["Si", 0.5, 0.6667, 0.1123], ["Si", 0.5, 0.1667, 0.1123], ["Si", 0.6667, 0.5, 0.1123], ["Si", 0.8333, 0.8333, 0.1123], ["Si", 0.6667, 1.0, 0.1123], ["Si", 0.8333, 0.3333, 0.1123], ["Si", 0.0, 0.6667, 0.1123], ["Si", 0.0, 0.1667, 0.1123], ["C", 0.1667, 0.6667, 0.1264], ["C", 0.3333, 0.0, 0.1264], ["C", 0.1667, 0.1667, 0.1264], ["C", 0.3333, 0.5, 0.1264], ["C", 0.5, 0.8333, 0.1264], ["C", 0.5, 0.3333, 0.1264], ["C", 0.6667, 0.6667, 0.1264], ["C", 0.8333, 0.0, 0.1264], ["C", 0.6667, 0.1667, 0.1264], ["C", 0.8333, 0.5, 0.1264], ["C", 0.0, 0.8333, 0.1264], ["C", 0.0, 0.3333, 0.1264], ["Si", 0.1667, 0.6667, 0.1685], ["Si", 0.3333, 0.0, 0.1685], ["Si", 0.1667, 0.1667, 0.1685], ["Si", 0.3333, 0.5, 0.1685], ["Si", 0.5, 0.8333, 0.1685], ["Si", 0.5, 0.3333, 0.1685], ["Si", 0.6667, 0.6667, 0.1685], ["Si", 0.8333, 0.0, 0.1685], ["Si", 0.6667, 0.1667, 0.1685], ["Si", 0.8333, 0.5, 0.1685], ["Si", 0.0, 0.8333, 0.1685], ["Si", 0.0, 0.3333, 0.1685], ["C", 1.0, 0.5, 0.1824], ["C", 0.1667, 0.8333, 0.1824], ["C", 0.0, 0.0, 0.1824], ["C", 0.1667, 0.3333, 0.1824], ["C", 0.3333, 0.6667, 0.1824], ["C", 0.3333, 0.1667, 0.1824], ["C", 0.5, 0.5, 0.1824], ["C", 0.6667, 0.8333, 0.1824], ["C", 0.5, 1.0, 0.1824], ["C", 0.6667, 0.3333, 0.1824], ["C", 0.8333, 0.6667, 0.1824], ["C", 0.8333, 0.1667, 0.1824], ["Si", 1.0, 0.5, 0.2246], ["Si", 0.1667, 0.8333, 0.2246], ["Si", 0.0, 0.0, 0.2246], ["Si", 0.1667, 0.3333, 0.2246], ["Si", 0.3333, 0.6667, 0.2246], ["Si", 0.3333, 0.1667, 0.2246], ["Si", 0.5, 0.5, 0.2246], ["Si", 0.6667, 0.8333, 0.2246], ["Si", 0.5, 1.0, 0.2246], ["Si", 0.6667, 0.3333, 0.2246], ["Si", 0.8333, 0.6667, 0.2246], ["Si", 0.8333, 0.1667, 0.2246], ["C", 0.1667, 0.6667, 0.2387], ["C", 0.3333, 0.0, 0.2387], ["C", 0.1667, 0.1667, 0.2387], ["C", 0.3333, 0.5, 0.2387], ["C", 0.5, 0.8333, 0.2387], ["C", 0.5, 0.3333, 0.2387], ["C", 0.6667, 0.6667, 0.2387], ["C", 0.8333, 0.0, 0.2387], ["C", 0.6667, 0.1667, 0.2387], ["C", 0.8333, 0.5, 0.2387], ["C", 0.0, 0.8333, 0.2387], ["C", 0.0, 0.3333, 0.2387], ["H", 0.1667, 0.6667, 0.2626], ["H", 0.3333, 0.0, 0.2626], ["H", 0.1667, 0.1667, 0.2626], ["H", 0.3333, 0.5, 0.2626], ["H", 0.5, 0.8333, 0.2626], ["H", 0.5, 0.3333, 0.2626], ["H", 0.6667, 0.6667, 0.2626], ["H", 0.8333, 0.0, 0.2626], ["H", 0.6667, 0.1667, 0.2626], ["H", 0.8333, 0.5, 0.2626], ["H", 0.0, 0.8333, 0.2626], ["H", 0.0, 0.3333, 0.2626], ["O", 0.2764, 0.2314, 0.8249], ["Zr", 0.1858, 0.3021, 0.7401], ["Zr", 0.7964, 0.827, 0.9348], ["O", 0.1764, 0.1855, 0.9125], ["La", 0.982, 0.3331, 0.6751], ["La", 0.863, 0.8987, 0.863], ["N", 0.9932, 0.0035, 0.9603], ["La", 0.448, 0.4483, 0.8051], ["O", 0.1615, 0.8328, 0.9625], ["O", 0.8597, 0.0109, 0.909], ["O", 0.2999, 0.5197, 0.8326], ["Zr", 0.2007, 0.0117, 0.6791], ["O", 0.7477, 0.2981, 0.867], ["O", 0.6636, 0.3302, 0.9639], ["O", 0.1092, 0.1347, 0.7662], ["O", 0.8253, 0.1577, 0.6467], ["O", 0.1638, 0.637, 0.738], ["O", 0.3835, 0.4782, 0.8936], ["O", 0.6758, 0.9329, 0.8361], ["O", 0.3356, 0.1867, 0.6492], ["Zr", 0.6849, 0.8179, 0.7995], ["O", 0.4968, 0.4997, 0.9631], ["O", 0.5787, 0.6637, 0.7637], ["O", 0.7534, 0.0026, 0.7756], ["O", 0.6834, 0.4602, 0.819], ["O", 0.8751, 0.4791, 0.7022], ["O", 0.6683, 0.8355, 0.6483], ["O", 0.6072, 0.6589, 0.8342], ["O", 0.0132, 0.316, 0.7278], ["La", 0.629, 0.1938, 0.9255], ["O", 0.2523, 0.4638, 0.7715], ["O", 0.5562, 0.3945, 0.7005], ["La", 0.4654, 0.7185, 0.8664], ["N", 0.131, 0.6568, 0.9049], ["O", 0.8365, 0.6836, 0.9631], ["O", 0.9832, 0.5107, 0.6471], ["O", 0.8235, 0.0118, 0.7007], ["N", 0.8819, 0.8238, 0.8035], ["Zr", 0.1496, 0.8212, 0.8753], ["Zr", 0.7459, 0.5018, 0.674], ["Zr", 0.9906, 0.1885, 0.9354], ["O", 0.1831, 0.8655, 0.6485], ["O", 0.1036, 0.9503, 0.8489], ["Zr", 0.503, 0.8469, 0.6707], ["O", 0.2206, 0.2059, 0.7021], ["O", 0.9973, 0.833, 0.9115], ["O", 0.1736, 0.3314, 0.9618], ["O", 0.5023, 0.3087, 0.9091], ["O", 0.8322, 0.1752, 0.9625], ["O", 0.835, 0.6858, 0.647], ["Zr", 0.8458, 0.8628, 0.6785], ["O", 0.525, 0.0843, 0.7982], ["O", 0.0083, 0.9996, 0.6485], ["Zr", 0.6317, 0.5416, 0.7379], ["O", 0.3076, 0.8235, 0.8497], ["O", 0.9801, 0.1212, 0.8316], ["Zr", 0.3764, 0.3689, 0.9305], ["O", 0.2349, 0.9757, 0.7818], ["Zr", 0.9504, 0.455, 0.8789], ["Zr", 0.3654, 0.6736, 0.7446], ["O", 0.0145, 0.8791, 0.7015], ["La", 0.6509, 0.4845, 0.874], ["Zr", 0.3718, 0.3821, 0.6783], ["La", 0.7718, 0.1854, 0.8193], ["Zr", 0.7054, 0.0221, 0.734], ["O", 0.2924, 0.9813, 0.7147], ["Zr", 0.3405, 0.8132, 0.9333], ["O", 0.3541, 0.498, 0.713], ["N", 0.3776, 0.7511, 0.7871], ["La", 0.4546, 0.1467, 0.7501], ["O", 0.9472, 0.3953, 0.7862], ["O", 0.2913, 0.9617, 0.9078], ["O", 0.8195, 0.4859, 0.9107], ["O", 0.3306, 0.6732, 0.9637], ["O", 0.7268, 0.6709, 0.7016], ["N", 0.5067, 0.8552, 0.7168], ["O", 0.003, 0.32, 0.9011], ["Zr", 0.1013, 0.0539, 0.8076], ["O", 0.6991, 0.7129, 0.8969], ["Zr", 0.8778, 0.6308, 0.8102], ["Zr", 0.3441, 0.8992, 0.8072], ["O", 0.0001, 0.5084, 0.9648], ["Zr", 0.9749, 0.6343, 0.9363], ["Zr", 0.1577, 0.538, 0.8033], ["O", 0.4819, 0.9939, 0.9619], ["Zr", 0.8834, 0.3994, 0.7441], ["O", 0.5198, 0.5061, 0.6469], ["O", 0.9316, 0.6396, 0.856], ["O", 0.5028, 0.0028, 0.6481], ["O", 0.3271, 0.1698, 0.9626], ["O", 0.3481, 0.6797, 0.649], ["O", 0.1948, 0.3545, 0.6489], ["La", 0.0881, 0.8004, 0.7445], ["O", 0.032, 0.4255, 0.8411], ["O", 0.4556, 0.3619, 0.7566], ["N", 0.7006, 0.2095, 0.7379], ["O", 0.4971, 0.8636, 0.9064], ["La", 0.1689, 0.3086, 0.863], ["O", 0.6635, 0.8329, 0.9641], ["Zr", 0.1669, 0.0134, 0.9352], ["O", 0.8142, 0.5611, 0.7582], ["O", 0.0925, 0.6914, 0.8], ["O", 0.6723, 0.3392, 0.6461]]}, "structure_after_r2scan": {"lattice_angstrom": [[9.228, 5.328, 0.0], [-9.228, 5.328, 0.0], [0.0, 0.0, 44.833]], "sites_fractional": [["Si", 0.9957, 0.5035, 0.6117], ["Si", 0.1702, 0.8367, 0.6118], ["Si", 0.0035, 0.0008, 0.6118], ["Si", 0.1749, 0.3372, 0.612], ["Si", 0.3337, 0.6669, 0.6119], ["Si", 0.3368, 0.1702, 0.6117], ["Si", 0.5049, 0.5032, 0.6104], ["Si", 0.6684, 0.8341, 0.6108], ["Si", 0.5021, 0.0033, 0.6116], ["Si", 0.6668, 0.3332, 0.61], ["Si", 0.8361, 0.6706, 0.6097], ["Si", 0.8336, 0.1662, 0.6118], ["C", 0.1673, 0.6679, 0.5984], ["C", 0.3363, 0.0034, 0.5977], ["C", 0.1688, 0.1682, 0.5979], ["C", 0.3372, 0.5033, 0.5973], ["C", 0.5012, 0.8347, 0.5978], ["C", 0.5007, 0.3346, 0.5968], ["C", 0.6692, 0.6699, 0.5967], ["C", 0.8358, 0.0003, 0.5978], ["C", 0.6682, 0.1671, 0.5971], ["C", 0.8322, 0.5021, 0.5963], ["C", 0.0037, 0.8357, 0.5971], ["C", 0.0037, 0.3365, 0.5989], ["Si", 0.1667, 0.6667, 0.5556], ["Si", 0.334, 0.0009, 0.5554], ["Si", 0.1668, 0.1667, 0.5555], ["Si", 0.3337, 0.5006, 0.5552], ["Si", 0.5001, 0.8335, 0.5553], ["Si", 0.4997, 0.3331, 0.5549], ["Si", 0.6669, 0.6672, 0.5548], ["Si", 0.8338, 0.9998, 0.5554], ["Si", 0.6666, 0.1664, 0.5551], ["Si", 0.8331, 0.5004, 0.5547], ["Si", 0.0008, 0.8338, 0.5551], ["Si", 0.0009, 0.334, 0.5559], ["C", 0.1667, 0.5, 0.5412], ["C", 0.3333, 0.8333, 0.5412], ["C", 0.1667, 1.0, 0.5412], ["C", 0.3333, 0.3333, 0.5412], ["C", 0.5, 0.6667, 0.5412], ["C", 0.5, 0.1667, 0.5412], ["C", 0.6667, 0.5, 0.5412], ["C", 0.8333, 0.8333, 0.5412], ["C", 0.6667, 1.0, 0.5412], ["C", 0.8333, 0.3333, 0.5412], ["C", 0.0, 0.6667, 0.5412], ["C", 0.0, 0.1667, 0.5412], ["Si", 0.1667, 0.5, 0.4989], ["Si", 0.3333, 0.8333, 0.4989], ["Si", 0.1667, 1.0, 0.4989], ["Si", 0.3333, 0.3333, 0.4989], ["Si", 0.5, 0.6667, 0.4989], ["Si", 0.5, 0.1667, 0.4989], ["Si", 0.6667, 0.5, 0.4989], ["Si", 0.8333, 0.8333, 0.4989], ["Si", 0.6667, 1.0, 0.4989], ["Si", 0.8333, 0.3333, 0.4989], ["Si", 0.0, 0.6667, 0.4989], ["Si", 0.0, 0.1667, 0.4989], ["C", 0.1667, 0.6667, 0.4849], ["C", 0.3333, 0.0, 0.4849], ["C", 0.1667, 0.1667, 0.4849], ["C", 0.3333, 0.5, 0.4849], ["C", 0.5, 0.8333, 0.4849], ["C", 0.5, 0.3333, 0.4849], ["C", 0.6667, 0.6667, 0.4849], ["C", 0.8333, 0.0, 0.4849], ["C", 0.6667, 0.1667, 0.4849], ["C", 0.8333, 0.5, 0.4849], ["C", 0.0, 0.8333, 0.4849], ["C", 0.0, 0.3333, 0.4849], ["Si", 0.1667, 0.6667, 0.4428], ["Si", 0.3333, 0.0, 0.4428], ["Si", 0.1667, 0.1667, 0.4428], ["Si", 0.3333, 0.5, 0.4428], ["Si", 0.5, 0.8333, 0.4428], ["Si", 0.5, 0.3333, 0.4428], ["Si", 0.6667, 0.6667, 0.4428], ["Si", 0.8333, 0.0, 0.4428], ["Si", 0.6667, 0.1667, 0.4428], ["Si", 0.8333, 0.5, 0.4428], ["Si", 0.0, 0.8333, 0.4428], ["Si", 0.0, 0.3333, 0.4428], ["C", 1.0, 0.5, 0.4288], ["C", 0.1667, 0.8333, 0.4288], ["C", 0.0, 0.0, 0.4288], ["C", 0.1667, 0.3333, 0.4288], ["C", 0.3333, 0.6667, 0.4288], ["C", 0.3333, 0.1667, 0.4288], ["C", 0.5, 0.5, 0.4288], ["C", 0.6667, 0.8333, 0.4288], ["C", 0.5, 1.0, 0.4288], ["C", 0.6667, 0.3333, 0.4288], ["C", 0.8333, 0.6667, 0.4288], ["C", 0.8333, 0.1667, 0.4288], ["Si", 1.0, 0.5, 0.3866], ["Si", 0.1667, 0.8333, 0.3866], ["Si", 0.0, 0.0, 0.3866], ["Si", 0.1667, 0.3333, 0.3866], ["Si", 0.3333, 0.6667, 0.3866], ["Si", 0.3333, 0.1667, 0.3866], ["Si", 0.5, 0.5, 0.3866], ["Si", 0.6667, 0.8333, 0.3866], ["Si", 0.5, 1.0, 0.3866], ["Si", 0.6667, 0.3333, 0.3866], ["Si", 0.8333, 0.6667, 0.3866], ["Si", 0.8333, 0.1667, 0.3866], ["C", 0.1667, 0.6667, 0.3725], ["C", 0.3333, 0.0, 0.3725], ["C", 0.1667, 0.1667, 0.3725], ["C", 0.3333, 0.5, 0.3725], ["C", 0.5, 0.8333, 0.3725], ["C", 0.5, 0.3333, 0.3725], ["C", 0.6667, 0.6667, 0.3725], ["C", 0.8333, 0.0, 0.3725], ["C", 0.6667, 0.1667, 0.3725], ["C", 0.8333, 0.5, 0.3725], ["C", 0.0, 0.8333, 0.3725], ["C", 0.0, 0.3333, 0.3725], ["H", 0.1667, 0.6667, 0.3487], ["H", 0.3333, 0.0, 0.3487], ["H", 0.1667, 0.1667, 0.3487], ["H", 0.3333, 0.5, 0.3487], ["H", 0.5, 0.8333, 0.3487], ["H", 0.5, 0.3333, 0.3487], ["H", 0.6667, 0.6667, 0.3487], ["H", 0.8333, 0.0, 0.3487], ["H", 0.6667, 0.1667, 0.3487], ["H", 0.8333, 0.5, 0.3487], ["H", 0.0, 0.8333, 0.3487], ["H", 0.0, 0.3333, 0.3487], ["Si", 0.9981, 0.4973, 0.0013], ["Si", 0.1635, 0.829, 0.0006], ["Si", 0.9964, 0.9974, 0.9991], ["Si", 0.167, 0.3314, 0.9992], ["Si", 0.3308, 0.6629, 0.0004], ["Si", 0.3314, 0.1652, 0.0001], ["Si", 0.4981, 0.4977, 0.9996], ["Si", 0.663, 0.8311, 0.0005], ["Si", 0.4954, 0.9955, 0.9988], ["Si", 0.6642, 0.3304, 0.9998], ["Si", 0.8302, 0.6647, 0.0005], ["Si", 0.8298, 0.1648, 0.9997], ["C", 0.1651, 0.6647, 0.0145], ["C", 0.3306, 0.9976, 0.0134], ["C", 0.1644, 0.1643, 0.0136], ["C", 0.3316, 0.4973, 0.0137], ["C", 0.4972, 0.8314, 0.0139], ["C", 0.4978, 0.3312, 0.0138], ["C", 0.6641, 0.6644, 0.0139], ["C", 0.831, 0.9988, 0.0137], ["C", 0.6629, 0.1625, 0.0134], ["C", 0.8307, 0.4982, 0.0141], ["C", 0.9979, 0.8314, 0.0138], ["C", 0.999, 0.3304, 0.0135], ["Si", 0.1665, 0.6666, 0.0563], ["Si", 0.333, 0.9996, 0.0559], ["Si", 0.1661, 0.1662, 0.0558], ["Si", 0.3328, 0.4992, 0.0559], ["Si", 0.4996, 0.8333, 0.056], ["Si", 0.4994, 0.3329, 0.0559], ["Si", 0.666, 0.6659, 0.0561], ["Si", 0.8331, 0.0, 0.0559], ["Si", 0.6658, 0.1653, 0.0558], ["Si", 0.8326, 0.4998, 0.0561], ["Si", 0.9997, 0.8332, 0.056], ["Si", 1.0, 0.3325, 0.0559], ["C", 0.1667, 0.5, 0.0701], ["C", 0.3333, 0.8333, 0.0701], ["C", 0.1667, 1.0, 0.0701], ["C", 0.3333, 0.3333, 0.0701], ["C", 0.5, 0.6667, 0.0701], ["C", 0.5, 0.1667, 0.0701], ["C", 0.6667, 0.5, 0.0701], ["C", 0.8333, 0.8333, 0.0701], ["C", 0.6667, 1.0, 0.0701], ["C", 0.8333, 0.3333, 0.0701], ["C", 0.0, 0.6667, 0.0701], ["C", 0.0, 0.1667, 0.0701], ["Si", 0.1667, 0.5, 0.1123], ["Si", 0.3333, 0.8333, 0.1123], ["Si", 0.1667, 1.0, 0.1123], ["Si", 0.3333, 0.3333, 0.1123], ["Si", 0.5, 0.6667, 0.1123], ["Si", 0.5, 0.1667, 0.1123], ["Si", 0.6667, 0.5, 0.1123], ["Si", 0.8333, 0.8333, 0.1123], ["Si", 0.6667, 1.0, 0.1123], ["Si", 0.8333, 0.3333, 0.1123], ["Si", 0.0, 0.6667, 0.1123], ["Si", 0.0, 0.1667, 0.1123], ["C", 0.1667, 0.6667, 0.1264], ["C", 0.3333, 0.0, 0.1264], ["C", 0.1667, 0.1667, 0.1264], ["C", 0.3333, 0.5, 0.1264], ["C", 0.5, 0.8333, 0.1264], ["C", 0.5, 0.3333, 0.1264], ["C", 0.6667, 0.6667, 0.1264], ["C", 0.8333, 0.0, 0.1264], ["C", 0.6667, 0.1667, 0.1264], ["C", 0.8333, 0.5, 0.1264], ["C", 0.0, 0.8333, 0.1264], ["C", 0.0, 0.3333, 0.1264], ["Si", 0.1667, 0.6667, 0.1685], ["Si", 0.3333, 0.0, 0.1685], ["Si", 0.1667, 0.1667, 0.1685], ["Si", 0.3333, 0.5, 0.1685], ["Si", 0.5, 0.8333, 0.1685], ["Si", 0.5, 0.3333, 0.1685], ["Si", 0.6667, 0.6667, 0.1685], ["Si", 0.8333, 0.0, 0.1685], ["Si", 0.6667, 0.1667, 0.1685], ["Si", 0.8333, 0.5, 0.1685], ["Si", 0.0, 0.8333, 0.1685], ["Si", 0.0, 0.3333, 0.1685], ["C", 1.0, 0.5, 0.1824], ["C", 0.1667, 0.8333, 0.1824], ["C", 0.0, 0.0, 0.1824], ["C", 0.1667, 0.3333, 0.1824], ["C", 0.3333, 0.6667, 0.1824], ["C", 0.3333, 0.1667, 0.1824], ["C", 0.5, 0.5, 0.1824], ["C", 0.6667, 0.8333, 0.1824], ["C", 0.5, 1.0, 0.1824], ["C", 0.6667, 0.3333, 0.1824], ["C", 0.8333, 0.6667, 0.1824], ["C", 0.8333, 0.1667, 0.1824], ["Si", 1.0, 0.5, 0.2246], ["Si", 0.1667, 0.8333, 0.2246], ["Si", 0.0, 0.0, 0.2246], ["Si", 0.1667, 0.3333, 0.2246], ["Si", 0.3333, 0.6667, 0.2246], ["Si", 0.3333, 0.1667, 0.2246], ["Si", 0.5, 0.5, 0.2246], ["Si", 0.6667, 0.8333, 0.2246], ["Si", 0.5, 1.0, 0.2246], ["Si", 0.6667, 0.3333, 0.2246], ["Si", 0.8333, 0.6667, 0.2246], ["Si", 0.8333, 0.1667, 0.2246], ["C", 0.1667, 0.6667, 0.2387], ["C", 0.3333, 0.0, 0.2387], ["C", 0.1667, 0.1667, 0.2387], ["C", 0.3333, 0.5, 0.2387], ["C", 0.5, 0.8333, 0.2387], ["C", 0.5, 0.3333, 0.2387], ["C", 0.6667, 0.6667, 0.2387], ["C", 0.8333, 0.0, 0.2387], ["C", 0.6667, 0.1667, 0.2387], ["C", 0.8333, 0.5, 0.2387], ["C", 0.0, 0.8333, 0.2387], ["C", 0.0, 0.3333, 0.2387], ["H", 0.1667, 0.6667, 0.2626], ["H", 0.3333, 0.0, 0.2626], ["H", 0.1667, 0.1667, 0.2626], ["H", 0.3333, 0.5, 0.2626], ["H", 0.5, 0.8333, 0.2626], ["H", 0.5, 0.3333, 0.2626], ["H", 0.6667, 0.6667, 0.2626], ["H", 0.8333, 0.0, 0.2626], ["H", 0.6667, 0.1667, 0.2626], ["H", 0.8333, 0.5, 0.2626], ["H", 0.0, 0.8333, 0.2626], ["H", 0.0, 0.3333, 0.2626], ["O", 0.2728, 0.204, 0.8244], ["Zr", 0.182, 0.2769, 0.7394], ["Zr", 0.7938, 0.8156, 0.9351], ["O", 0.1761, 0.1733, 0.9129], ["La", 0.9987, 0.3334, 0.6752], ["La", 0.8618, 0.8767, 0.8634], ["N", 0.9923, 0.9938, 0.9603], ["La", 0.4468, 0.4192, 0.8047], ["O", 0.1603, 0.8247, 0.9627], ["O", 0.859, 0.9974, 0.9088], ["O", 0.2977, 0.4908, 0.8322], ["Zr", 0.2025, 0.9983, 0.6787], ["O", 0.7467, 0.2741, 0.8683], ["O", 0.6635, 0.3247, 0.964], ["O", 0.1119, 0.1112, 0.7656], ["O", 0.8318, 0.1612, 0.6477], ["O", 0.167, 0.6126, 0.7391], ["O", 0.3808, 0.4616, 0.8931], ["O", 0.6731, 0.9073, 0.8362], ["O", 0.3364, 0.1772, 0.6489], ["Zr", 0.6803, 0.791, 0.7996], ["O", 0.4933, 0.4917, 0.9631], ["O", 0.5802, 0.6373, 0.7634], ["O", 0.7481, 0.9753, 0.776], ["O", 0.6847, 0.4357, 0.8192], ["O", 0.8846, 0.4652, 0.704], ["O", 0.6656, 0.8297, 0.6486], ["O", 0.6041, 0.6323, 0.8345], ["O", 0.0068, 0.2876, 0.7275], ["La", 0.6329, 0.1876, 0.9258], ["O", 0.2531, 0.4353, 0.7714], ["O", 0.5655, 0.386, 0.6992], ["La", 0.4598, 0.6935, 0.8665], ["N", 0.1276, 0.6401, 0.9051], ["O", 0.8347, 0.6743, 0.9632], ["O", 0.9705, 0.5032, 0.6478], ["O", 0.8196, 0.9913, 0.7013], ["N", 0.8795, 0.799, 0.8034], ["Zr", 0.1505, 0.8051, 0.8757], ["Zr", 0.7667, 0.4959, 0.6738], ["Zr", 0.9904, 0.1761, 0.9356], ["O", 0.1792, 0.852, 0.648], ["O", 0.1009, 0.928, 0.8485], ["Zr", 0.4983, 0.837, 0.6711], ["O", 0.2275, 0.1883, 0.7022], ["O", 0.9968, 0.8207, 0.9116], ["O", 0.1705, 0.3226, 0.962], ["O", 0.5013, 0.2973, 0.9099], ["O", 0.8336, 0.1685, 0.9624], ["O", 0.8334, 0.6773, 0.6468], ["Zr", 0.8451, 0.8479, 0.6783], ["O", 0.5171, 0.0546, 0.7992], ["O", 0.0067, 0.9911, 0.6488], ["Zr", 0.6397, 0.519, 0.7379], ["O", 0.3054, 0.8027, 0.8499], ["O", 0.9777, 0.0974, 0.8313], ["Zr", 0.3742, 0.3572, 0.931], ["O", 0.2275, 0.9419, 0.7804], ["Zr", 0.9491, 0.4362, 0.879], ["Zr", 0.3681, 0.6485, 0.7447], ["O", 0.0168, 0.8683, 0.701], ["La", 0.65, 0.4688, 0.874], ["Zr", 0.3811, 0.3679, 0.678], ["La", 0.761, 0.157, 0.8201], ["Zr", 0.7029, 0.001, 0.7346], ["O", 0.292, 0.9554, 0.713], ["Zr", 0.341, 0.8024, 0.9336], ["O", 0.3479, 0.4742, 0.7127], ["N", 0.3802, 0.7223, 0.788], ["La", 0.4459, 0.116, 0.7502], ["O", 0.9457, 0.3629, 0.7868], ["O", 0.2909, 0.9483, 0.9077], ["O", 0.818, 0.4676, 0.9109], ["O", 0.3283, 0.6643, 0.9642], ["O", 0.7422, 0.6559, 0.7026], ["N", 0.5056, 0.8345, 0.7176], ["O", 0.0049, 0.3056, 0.901], ["Zr", 0.0958, 0.0277, 0.8071], ["O", 0.6987, 0.6952, 0.8974], ["Zr", 0.8786, 0.6067, 0.8104], ["Zr", 0.3355, 0.8665, 0.8068], ["O", 0.9989, 0.5024, 0.9651], ["Zr", 0.9713, 0.6218, 0.9359], ["Zr", 0.1563, 0.5083, 0.8029], ["O", 0.4816, 0.9854, 0.9618], ["Zr", 0.88, 0.3716, 0.7451], ["O", 0.5131, 0.504, 0.6468], ["O", 0.9286, 0.6209, 0.8562], ["O", 0.501, 0.9958, 0.6486], ["O", 0.3241, 0.1612, 0.9627], ["O", 0.3424, 0.6728, 0.649], ["O", 0.1976, 0.3463, 0.6488], ["La", 0.0827, 0.7713, 0.7423], ["O", 0.0325, 0.4061, 0.8416], ["O", 0.4657, 0.339, 0.7562], ["N", 0.6945, 0.1866, 0.7395], ["O", 0.4922, 0.8383, 0.9066], ["La", 0.1649, 0.2832, 0.8626], ["O", 0.6641, 0.8277, 0.9641], ["Zr", 0.1665, 0.0003, 0.9354], ["O", 0.821, 0.538, 0.7594], ["O", 0.093, 0.6634, 0.8007], ["O", 0.6655, 0.3345, 0.6461]]}, "definitions": "The barrier for holes is the channel's valence edge less the insulator's, and that for electrons is the insulator's conduction edge less the channel's. By our own rule, the glass's valence edge passes over one filled level for every 20 anions, which in oxides usually puts it 0.2 to 0.7 eV under the highest, and with nitrogen can put it further. Its conduction edge passes over up to as many empty levels that are spread over fewer than ten atoms.", "run_times": ["r²SCAN and HSE06 on the channel's crystal (8 atoms): 8 s on 16 vCPUs (Intel Xeon).", "melt, quench and vibrations of the glass with PET-MAD, 6 runs (94 atoms): 1,586 to 2,469 s each on 4 vCPUs (AMD EPYC).", "r²SCAN relaxation of the glass in the DFT code, 6 runs (94 atoms): 248 to 371 s each on 16 vCPUs (Intel Xeon).", "levels of the glass in the DFT code, once with HSE06 and twice with dielectric-dependent PBE0, 6 runs (94 atoms): 337 to 538 s each on 16 vCPUs (Intel Xeon).", "melt and quench of the insulator on the channel with PET-MAD, 10 runs (271 atoms): 1,190 to 2,723 s each on 16 vCPUs (AMD EPYC).", "r²SCAN relaxation of the stack in the DFT code, 10 runs (367 atoms): 217 to 417 s each on 16 vCPUs (Intel Xeon)."]}